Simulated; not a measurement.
{"material": "amorphous SiO₂/largely crystalline HfO₂ with an oxide layer of 75% Sn and 25% Ca", "family": "dipole layers between amorphous silica and largely crystalline hafnia", "design": {"dopant": "Ca", "codopant": "Sn", "share": 75}, "added_cations_1e14_per_cm2": {"Ca": 1.81, "Sn": 5.44}, "method": "Learned potentials made this structure. NEP89 quenched the two films, and PET-MAD relaxed them, and then, with every mass set to 25 u, melted the middle of the stack at 5000 K, held it at 3200 K for 4.5 ps, cooled it to 1400 K in 9 ps and then to 100 K, and relaxed it. r²SCAN at 500 eV (PAW, Γ point, dipole correction) then relaxed it for up to 12 steps, towards 0.12 eV/Å. Atoms tagged 0 stayed where the potentials put them, and those tagged 2 moved as one body. The undoped stacks' and crystalline oxides' values were calculated beforehand in the DFT code, with the same PAW files. A threshold shift is the vacuum step of a blank, which is the same stack with a layer of HfO₂, less this stack's.", "check_against_measurements": "This method missed its check: for six elements, differences between mean shifts were 0.32 V off, where 0.25 was allowed and predicting no change gives 0.44. That supports a large change's direction, and not its size. The other quantities are unchecked. No measured shift was compared for Ca. No measured shift was compared for Sn.", "limits": "There is no silicon channel, gate metal or fixed charge, and the layer was put at the interface by hand. The potentials have no explicit long-range electrostatics. PET-MAD's energies favour large dipoles more than r²SCAN's do, so it probably exaggerates differences between layers. The slab's free faces can set its gap. The melt's height is fixed by an assumed volume for each oxide, which the added thickness mostly repeats.", "note": "This is one small glass. Its step scatters from glass to glass by 0.6 to 1.2 V, depending on the layer, so only the mean of many is a prediction. A state's shares are as the DFT code divides it among the atoms, and another division would give other shares.", "zero_of_the_shifts": "The blank only adds HfO₂ to HfO₂, which should shift nothing, yet its vacuum step lies 0.26 ± 0.05 V from that of the stack with no layer, for an unknown cause. So the zero of these shifts is unsure by about that much, and those from the blank were mostly more negative than the measured ones. This layer's mean shift is negative from the blank and positive from the stack with no layer, so the calculation doesn't show which way it moves a threshold.", "threshold_shift_of_all_cells_V": {"mean": -0.205, "standard_error": 0.081, "cells": 120, "mean_from_the_stack_with_no_layer": 0.043}, "r2SCAN": {"vacuum_step_hafnia_less_silica_eV": -2.097, "slab_gap_eV": 2.871, "highest_filled_state_shares": {"O": 0.96, "Si": 0.02, "Hf": 0.0, "Ca": 0.0, "Sn": 0.01}, "lowest_empty_state_shares": {"O": 0.55, "Si": 0.01, "Hf": 0.07, "Ca": 0.01, "Sn": 0.36}, "threshold_shift_V": 1.081, "largest_force_left_eV_per_angstrom": 0.089, "dopants": {"Ca": {"effective_coordination_number": 4.71, "oxygen_bond_angstrom": 2.352, "share_of_its_oxygens_on_Si": 0.36, "share_of_its_oxygens_on_Hf": 0.45}, "Sn": {"effective_coordination_number": 4.72, "oxygen_bond_angstrom": 2.023, "share_of_its_oxygens_on_Si": 0.46, "share_of_its_oxygens_on_Hf": 0.46}}, "Si_O_Si_bridges": 42, "oxygens_on_one_Si": 12, "O_O_bonds": 0}, "structure_from_the_learned_potentials": {"cell_angstrom": [10.5, 10.5, 29.0], "elements": "O Si O O O Si Si Si Si O O Si O O O O Si O O O O O O Si O Si O O O O O Si O O O O Si O O Si O O Si O Si Si O O O Si Si Si Si O Si Si O Si O O O Si Si O O O O O O O O O O Hf O O O Hf Hf Hf O O O Hf O O O O Hf Hf Hf Hf O Hf Hf O O O O O Hf Hf O O O Hf Hf Hf O O O O O O O Hf O O O O O O O Hf O O Hf Hf Hf O O Hf O O O O Hf O O O O O O Hf O O Ca Sn O O Sn Ca O Sn O O Sn O O O O O O Sn Sn O", "tags": "1001110111111100000110001101011101111010101110000101000111010000011100012222111221212111111121221122212122212222111211122112121221112211221122121111111111111111111111", "positions_angstrom": [[5.122, 9.777, 12.07], [4.524, 10.298, 5.721], [1.972, 4.996, 6.267], [3.216, 10.199, 9.874], [3.101, 3.031, 10.449], [3.005, 2.776, 12.071], [3.104, 3.962, 6.837], [1.621, 5.298, 12.167], [6.046, 9.527, 10.756], [1.154, 8.66, 9.921], [9.7, 8.555, 12.845], [2.448, 9.066, 10.82], [4.061, 9.933, 14.429], [7.656, 2.864, 10.229], [4.598, 0.019, 7.359], [3.506, 0.895, 5.058], [0.924, 6.164, 6.732], [7.426, 4.479, 6.114], [9.435, 8.549, 8.431], [9.747, 7.042, 10.54], [7.119, 8.304, 10.991], [1.912, 10.171, 6.662], [0.801, 6.593, 8.301], [9.848, 1.529, 6.065], [0.302, 6.067, 12.691], [9.656, 7.093, 12.172], [3.828, 8.836, 5.497], [8.542, 1.097, 12.136], [4.62, 3.964, 6.17], [2.723, 1.243, 12.359], [4.324, 5.399, 10.501], [0.057, 7.683, 9.282], [3.237, 8.404, 8.015], [4.419, 3.319, 12.678], [5.579, 6.678, 12.282], [2.961, 6.081, 12.727], [5.431, 10.272, 13.602], [7.57, 10.186, 7.314], [1.628, 1.206, 19.347], [2.565, 8.672, 6.541], [6.553, 0.531, 10.507], [9.697, 3.078, 6.472], [6.992, 6.727, 11.409], [3.54, 7.844, 10.892], [4.067, 6.523, 11.628], [2.15, 1.126, 5.941], [9.974, 0.565, 7.378], [9.91, 5.659, 6.348], [6.497, 2.114, 6.701], [3.097, 4.543, 9.881], [7.138, 0.727, 6.131], [7.959, 1.296, 10.629], [8.919, 4.444, 6.82], [8.658, 4.427, 8.438], [4.135, 9.626, 8.644], [7.35, 4.241, 9.38], [5.452, 9.046, 9.342], [1.635, 3.214, 15.568], [6.092, 4.233, 8.316], [1.927, 9.266, 12.319], [2.488, 2.455, 6.836], [8.942, 10.105, 8.196], [6.124, 3.7, 6.773], [1.508, 7.546, 6.058], [8.492, 1.073, 5.286], [7.115, 5.553, 10.317], [8.884, 0.434, 9.601], [1.756, 3.749, 12.595], [3.309, 4.565, 8.302], [6.03, 0.002, 5.185], [0.724, 1.404, 5.208], [5.837, 1.297, 14.102], [3.64, 2.686, 22.124], [5.39, 3.802, 22.406], [0.143, 5.212, 21.924], [5.384, 5.173, 23.875], [10.037, 5.938, 17.785], [7.244, 10.499, 19.769], [7.135, 5.534, 19.861], [7.143, 1.219, 23.515], [7.141, 10.463, 21.933], [6.885, 1.671, 18.694], [1.889, 10.423, 23.887], [5.511, 3.168, 18.399], [7.138, 7.936, 22.116], [5.355, 9.618, 20.21], [1.871, 9.392, 20.293], [0.233, 8.806, 18.189], [2.102, 8.469, 17.338], [3.441, 0.091, 19.776], [0.144, 5.206, 19.797], [2.183, 2.971, 18.456], [3.628, 5.213, 21.924], [8.807, 2.654, 18.706], [8.894, 3.801, 22.408], [8.887, 5.176, 23.876], [2.068, 4.021, 20.218], [5.517, 4.081, 20.302], [8.896, 10.424, 23.885], [5.391, 10.424, 23.888], [5.388, 9.054, 22.416], [3.494, 5.767, 19.893], [3.637, 10.462, 21.932], [8.261, 5.953, 15.396], [0.143, 2.686, 22.126], [3.634, 6.464, 23.509], [1.891, 3.804, 22.412], [0.07, 10.463, 19.735], [0.142, 10.464, 21.928], [0.136, 7.938, 22.119], [5.394, 2.366, 23.935], [1.883, 7.617, 23.939], [8.722, 10.404, 15.483], [3.482, 7.112, 18.27], [3.971, 1.924, 19.0], [3.642, 1.217, 23.515], [8.808, 2.83, 16.64], [8.826, 3.998, 20.31], [5.369, 6.713, 19.906], [1.893, 2.366, 23.942], [5.388, 7.614, 23.937], [2.269, 7.084, 15.996], [0.333, 3.957, 15.002], [7.135, 6.467, 23.504], [9.041, 6.483, 20.159], [7.133, 5.212, 21.92], [3.73, 5.872, 16.505], [8.888, 9.054, 22.412], [0.142, 1.215, 23.516], [8.952, 1.219, 20.211], [7.277, 7.084, 18.378], [5.431, 8.106, 18.299], [7.144, 2.687, 22.122], [8.884, 7.616, 23.936], [6.828, 9.446, 13.967], [1.634, 6.497, 19.85], [1.886, 9.054, 22.412], [3.636, 7.937, 22.125], [1.592, 9.852, 15.895], [9.711, 0.741, 17.99], [1.887, 5.174, 23.886], [8.892, 2.367, 23.942], [8.832, 9.167, 20.067], [0.136, 6.468, 23.509], [6.804, 9.622, 18.001], [1.762, 5.288, 10.52], [6.49, 6.798, 14.622], [10.467, 0.603, 16.138], [5.35, 2.582, 16.475], [0.258, 0.636, 14.072], [9.138, 7.658, 18.549], [6.808, 0.747, 16.321], [1.26, 2.045, 16.682], [2.21, 0.015, 13.822], [2.346, 4.215, 16.627], [7.257, 4.254, 18.303], [4.742, 2.995, 14.597], [2.773, 2.419, 14.731], [3.945, 4.575, 18.282], [4.82, 4.964, 15.076], [5.256, 7.283, 16.487], [3.701, 9.586, 18.054], [0.194, 3.546, 18.568], [8.844, 10.192, 13.497], [9.397, 4.697, 16.206], [8.155, 6.49, 12.519]]}, "structure_after_r2SCAN": {"cell_angstrom": [10.5, 10.5, 29.0], "elements": "O Si O O O Si Si Si Si O O Si O O O O Si O O O O O O Si O Si O O O O O Si O O O O Si O O Si O O Si O Si Si O O O Si Si Si Si O Si Si O Si O O O Si Si O O O O O O O O O O Hf O O O Hf Hf Hf O O O Hf O O O O Hf Hf Hf Hf O Hf Hf O O O O O Hf Hf O O O Hf Hf Hf O O O O O O O Hf O O O O O O O Hf O O Hf Hf Hf O O Hf O O O O Hf O O O O O O Hf O O Ca Sn O O Sn Ca O Sn O O Sn O O O O O O Sn Sn O", "tags": "1001110111111100000110001101011101111010101110000101000111010000011100012222111221212111111121221122212122212222111211122112121221112211221122121111111111111111111111", "positions_angstrom": [[5.2, 9.62, 12.034], [4.524, 10.298, 5.721], [1.972, 4.996, 6.267], [3.236, 10.18, 9.888], [3.211, 2.97, 10.424], [3.17, 2.702, 12.042], [3.104, 3.962, 6.837], [1.71, 5.217, 12.17], [6.104, 9.471, 10.698], [1.156, 8.659, 9.93], [9.806, 8.454, 12.87], [2.479, 9.02, 10.801], [4.212, 9.824, 14.414], [7.66, 2.837, 10.228], [4.598, 0.019, 7.359], [3.506, 0.895, 5.058], [0.924, 6.164, 6.732], [7.426, 4.479, 6.114], [9.435, 8.549, 8.431], [9.792, 7.001, 10.534], [7.207, 8.271, 10.911], [1.912, 10.171, 6.662], [0.801, 6.593, 8.301], [9.848, 1.529, 6.065], [0.356, 5.952, 12.674], [9.733, 7.008, 12.16], [3.828, 8.836, 5.497], [8.568, 1.038, 12.131], [4.62, 3.964, 6.17], [2.887, 1.167, 12.341], [4.374, 5.349, 10.496], [0.063, 7.685, 9.273], [3.237, 8.404, 8.015], [4.605, 3.227, 12.613], [5.637, 6.673, 12.239], [3.025, 6.054, 12.71], [5.562, 10.11, 13.539], [7.57, 10.186, 7.314], [2.008, 0.904, 19.235], [2.565, 8.672, 6.541], [6.56, 0.5, 10.51], [9.697, 3.078, 6.472], [7.05, 6.712, 11.371], [3.557, 7.784, 10.83], [4.12, 6.497, 11.597], [2.15, 1.126, 5.941], [9.974, 0.565, 7.378], [9.91, 5.659, 6.348], [6.497, 2.114, 6.701], [3.151, 4.488, 9.877], [7.138, 0.727, 6.131], [7.965, 1.271, 10.628], [8.919, 4.444, 6.82], [8.658, 4.427, 8.438], [4.135, 9.626, 8.644], [7.355, 4.213, 9.372], [5.467, 9.02, 9.301], [1.941, 3.073, 15.55], [6.092, 4.233, 8.316], [2.016, 9.194, 12.324], [2.488, 2.455, 6.836], [8.942, 10.105, 8.196], [6.124, 3.7, 6.773], [1.508, 7.546, 6.058], [8.492, 1.073, 5.286], [7.154, 5.518, 10.315], [8.888, 0.41, 9.607], [1.94, 3.678, 12.604], [3.309, 4.565, 8.302], [6.03, 0.002, 5.185], [0.724, 1.404, 5.208], [6.023, 1.134, 13.964], [4.02, 2.381, 22.027], [5.77, 3.498, 22.308], [0.523, 4.908, 21.826], [5.763, 4.868, 23.777], [10.36, 5.647, 17.692], [7.623, 10.205, 19.674], [7.513, 5.22, 19.765], [7.522, 0.915, 23.418], [7.52, 10.158, 21.836], [7.228, 1.363, 18.595], [2.268, 10.118, 23.79], [5.88, 2.894, 18.28], [7.517, 7.632, 22.019], [5.721, 9.311, 20.11], [2.266, 9.115, 20.194], [0.621, 8.492, 18.124], [2.443, 8.375, 17.137], [3.82, -0.178, 19.676], [0.504, 4.932, 19.717], [2.541, 2.684, 18.384], [4.008, 4.908, 21.827], [9.164, 2.335, 18.659], [9.273, 3.496, 22.311], [9.266, 4.871, 23.778], [2.464, 3.731, 20.124], [5.934, 3.766, 20.195], [9.275, 10.119, 23.788], [5.77, 10.119, 23.791], [5.767, 8.749, 22.318], [3.848, 5.499, 19.803], [4.017, 10.157, 21.834], [8.475, 5.59, 15.313], [0.522, 2.381, 22.029], [4.013, 6.16, 23.412], [2.27, 3.499, 22.315], [0.456, 10.155, 19.644], [0.521, 10.159, 21.83], [0.516, 7.633, 22.022], [5.774, 2.061, 23.838], [2.262, 7.312, 23.842], [8.87, 10.284, 15.425], [3.775, 6.905, 18.214], [4.345, 1.663, 18.912], [4.021, 0.912, 23.418], [9.288, 2.46, 16.543], [9.166, 3.71, 20.227], [5.732, 6.409, 19.832], [2.272, 2.061, 23.845], [5.768, 7.309, 23.84], [2.636, 6.956, 15.87], [0.648, 3.808, 14.968], [7.515, 6.162, 23.407], [9.409, 6.201, 20.077], [7.512, 4.907, 21.822], [4.034, 5.685, 16.457], [9.268, 8.749, 22.314], [0.522, 0.91, 23.418], [9.317, 0.926, 20.157], [7.633, 6.782, 18.307], [5.776, 7.814, 18.262], [7.524, 2.382, 22.024], [9.263, 7.311, 23.839], [6.952, 9.299, 13.946], [1.989, 6.199, 19.838], [2.266, 8.749, 22.315], [4.015, 7.632, 22.028], [1.738, 9.772, 15.802], [10.054, 0.442, 17.95], [2.266, 4.869, 23.788], [9.271, 2.062, 23.845], [9.211, 8.869, 19.976], [0.516, 6.163, 23.412], [7.176, 9.297, 17.931], [1.811, 5.201, 10.528], [6.737, 6.529, 14.535], [10.578, 0.633, 16.032], [5.665, 2.349, 16.36], [0.384, 0.6, 13.993], [9.496, 7.373, 18.458], [6.837, 0.308, 16.217], [1.58, 1.866, 16.621], [2.356, -0.057, 13.801], [2.639, 4.062, 16.624], [7.675, 3.942, 18.17], [5.015, 2.828, 14.496], [3.063, 2.287, 14.7], [4.367, 4.347, 18.182], [5.109, 4.771, 15.017], [5.592, 7.049, 16.432], [4.093, 9.385, 17.916], [0.543, 3.234, 18.561], [8.96, 10.12, 13.446], [9.664, 4.419, 16.154], [8.204, 6.454, 12.499]]}, "run_times": ["melt and quench of 2 cells with the learned potential PET-MAD, 64 runs (166 atoms): 2,030 to 5,473 s each on 4 vCPUs (AMD EPYC, Intel Xeon).", "r²SCAN relaxation, 126 runs (166 atoms): 122 to 878 s each on 16 vCPUs (AMD EPYC, Intel Xeon).", "HSE06 single point, 4 runs (166 atoms): 543 to 712 s each on 16 vCPUs (AMD EPYC, Intel Xeon)."]}